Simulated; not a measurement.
{"formula": "Ti2Mn2CoIrGe2", "space_group": "P-4m2", "property": "relaxed structure and formation energy", "method": {"name": "r²SCAN", "program": "dft", "known_error": "On alloys and other crystals with few anions or none in our tests, it missed measured formation enthalpies by 0.05 eV per atom and volumes by 1.5% on average. Its competing phases and elements may have used any of our builds. Put on one zero, their energies agreed within 0.13 meV per atom in nine of ten, but about one magnetic run in fifty ended in another state."}, "notes": ["A learned potential took the relaxation's first steps, and DFT finished it. No distortion of lower symmetry was looked for, except any that an order of spins or orbitals brings, so the crystal may be unstable against one.", "The values with spin–orbit coupling rest on a further run, with no atom moved. All the others leave it out.", "The hull is built from a list of measured and predicted phases of these elements, in the same method. Most of those were relaxed by a learned potential and then loosely by DFT, which in a few left the potential's cell as it was.", "In our tests the cohesive energies of 22 transition metals missed by 0.4 eV per atom on average, and a compound carries its elements' errors in proportion.", "A label such as Mn1 counts that element's sites, in the structure's order.", "Our list of phases has no other structure of this formula, so none was compared.", "r²SCAN puts the magnetic metals Cr, Fe and Co too low in energy beside many of their compounds, so one that has been made can seem unstable, most of all where that element is among its competing phases. In our tests, the formation energies of CoSb, Co₂P, Zr₂Co, HfCo₂, FeGe, FeSi and Cr₃Si lay about 0.1 to 0.2 eV per atom above measured ones, but those of Pt's alloys with Cr or Fe (CrPt₃, FePt, FePt₃ and Fe₃Pt) lay about as far below."], "caution": "Some of these results are doubtful; see the notes after them.", "structure": {"cell": {"a": 4.15, "c": 5.887}, "sites": [["Ti", "2g", 0, 0.5, 0.2442], ["Mn", "1a", 0, 0, 0], ["Mn", "1c", 0.5, 0.5, 0.5], ["Co", "1b", 0.5, 0.5, 0], ["Ir", "1d", 0, 0, 0.5], ["Ge", "2g", 0, 0.5, 0.7606]], "relaxed_in": "r²SCAN", "before_relaxation": {"source": "a calculated one from the Open Quantum Materials Database", "space_group": "P-4m2", "cell": {"a": 4.177, "c": 5.935}, "sites": [["Ti", "2g", 0, 0.5, 0.2448], ["Mn", "1a", 0, 0, 0], ["Mn", "1c", 0.5, 0.5, 0.5], ["Co", "1b", 0.5, 0.5, 0], ["Ir", "1d", 0, 0, 0.5], ["Ge", "2g", 0, 0.5, 0.7614]]}}, "values": {"formation_energy_eV_per_atom": -0.402, "energy_above_hull_meV_per_atom": 171, "cohesive_energy_eV_per_atom": 4.83, "band_gap_eV": 0.0, "states_at_fermi_level_per_eV_per_atom": 0.02, "unenhanced_sommerfeld_coefficient_mJ_per_K2_per_mol_of_atoms": 0.05, "density_g_per_cm3": 9.86, "volume_Å3_per_atom": 12.67, "magnetic_order": "none", "formation_energy_with_spin_orbit_eV_per_atom": -0.399, "band_gap_with_spin_orbit_eV": 0.0, "states_at_fermi_level_with_spin_orbit_per_eV_per_atom": 0.02, "dimensions_of_bonding": 3, "is_polar": false, "nearest_neighbours_Å": {"Co–Ge": 2.51, "Mn–Ge": 2.51, "Ti–Mn": 2.52, "Ti–Ir": 2.56}, "neighbours": {"Ti": "4 Mn (2 at 2.52 and 2 at 2.56 Å), 2 Co at 2.52 Å, 2 Ir at 2.56 Å and 6 Ge (1 at 2.85, 4 at 2.93 and 1 at 3.04 Å)", "Mn1": "4 Ge at 2.51 Å, 4 Ti at 2.52 Å, 4 Co at 2.93 Å and 2 Ir at 2.94 Å", "Mn2": "4 Ti at 2.56 Å, 4 Ge at 2.58 Å, 4 Ir at 2.93 Å and 2 Co at 2.94 Å", "Co": "4 Ge at 2.51 Å, 4 Ti at 2.52 Å and 6 Mn (4 at 2.93 and 2 at 2.94 Å)", "Ir": "4 Ti at 2.56 Å, 4 Ge at 2.58 Å and 6 Mn (4 at 2.93 and 2 at 2.94 Å)", "Ge": "4 Mn (2 at 2.51 and 2 at 2.58 Å), 2 Co at 2.51 Å, 2 Ir at 2.58 Å and 6 Ti (1 at 2.85, 4 at 2.93 and 1 at 3.04 Å)"}, "lowest_mixture_of_other_formulas": [{"formula": "TiMnGe", "space_group": "P-62m", "share_of_atoms": 0.469, "formation_energy_eV_per_atom": -0.582, "structure_is_from": "the Materials Project"}, {"formula": "Co2MnGe", "space_group": "Fm-3m", "share_of_atoms": 0.188, "formation_energy_eV_per_atom": -0.272, "structure_is_from": "the Materials Project"}, {"formula": "TiMnIr2", "space_group": "Fm-3m", "share_of_atoms": 0.188, "formation_energy_eV_per_atom": -0.777, "structure_is_from": "the Materials Project"}, {"formula": "TiIrGe", "space_group": "Pnma", "share_of_atoms": 0.094, "formation_energy_eV_per_atom": -0.776, "structure_is_from": "the Materials Project"}, {"formula": "Co2TiGe", "space_group": "Fm-3m", "share_of_atoms": 0.062, "formation_energy_eV_per_atom": -0.504, "structure_is_from": "the Materials Project"}], "energy_above_that_mixture_meV_per_atom": 171}, "notes_on_the_results": {"notes": ["The states at the Fermi level are averaged over about 0.1 eV. Its bands overlap so little that this average may be what gives it most of them, so they and the Sommerfeld coefficient are only rough.", "The formation energy is relative to ω-Ti (lower in r²SCAN than its usual form), antiferromagnetic δ-Mn (lower in r²SCAN than its usual form), ferromagnetic fcc Co (lower in r²SCAN than its usual form), fcc Ir and diamond Ge.", "This is the lowest state found from seven collinear starts. With the two compared states relaxed and with the full k-points, the best magnetic state is antiferromagnetic, with moments of up to 3.0 μB, and lies 44 meV per Mn or Co atom higher.", "Any gap is under 0.05 eV, as the valence and conduction bands touch or nearly do. They are at most 0.01 eV apart.", "With spin–orbit coupling any gap is at most 0.01 eV.", "Its bands, in r²SCAN, touch or overlap only slightly, and that functional can close a real gap."]}, "run_times": {"relaxation_and_ground_state": ["The learned potential PET-OMat, first guess at the structure, which DFT may not use (8 atoms): 8 s on 4 vCPUs (AMD EPYC).", "r²SCAN single point, 13 runs: from 12 s (8 atoms, 490 k-points, light settings) to 34 s (8 atoms, 490 k-points, spin-polarised, light settings) on 4 vCPUs (AMD EPYC), summing to 4.9 min.", "r²SCAN single point, 10 runs (16 atoms, spin-polarised): from 17 s (200 k-points, light settings) to 43 s (384 k-points) on 16 vCPUs, summing to 4.9 min.", "r²SCAN relaxation (8 atoms, 392 k-points, 5 steps): 22 s on 4 vCPUs (AMD EPYC).", "r²SCAN relaxation, 4 runs (16 atoms, spin-polarised): from 38 s (200 k-points, 5 steps) to 2.2 min (180 k-points, 15 steps) on 16 vCPUs (AMD EPYC), summing to 5.6 min.", "r²SCAN single point, 2 runs (8 atoms, spin-polarised, light settings): 53 s (392 k-points) and 62 s (400 k-points) on 4 vCPUs (AMD EPYC).", "r²SCAN single point with band energies, 2 runs (8 atoms, 490 k-points): 14 s (bands at 6 k-points) and 35 s (bands at 207 k-points) on 4 vCPUs (AMD EPYC).", "r²SCAN single point with band energies (8 atoms, 490 k-points, bands at 643 k-points): 20 s on 16 vCPUs (AMD EPYC).", "r²SCAN single point with density of states (8 atoms, 245 k-points, 1,960-point k-mesh for the density of states): 31 s on 4 vCPUs (AMD EPYC).", "r²SCAN+SOC single point with density of states (8 atoms, 245 k-points, 1,960-point k-mesh for the density of states): 73 s on 16 vCPUs (AMD EPYC).", "r²SCAN+SOC single point with band energies (8 atoms, 245 k-points, bands at 11 k-points): 26 s on 4 vCPUs (AMD EPYC).", "Together these used 3.8 vCPU-hours."]}}